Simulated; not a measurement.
{"material": "amorphous SiO₂/largely crystalline HfO₂ with an oxide layer of 50% Gd and 50% Ge", "family": "dipole layers between amorphous silica and largely crystalline hafnia", "design": {"dopant": "Ge", "codopant": "Gd", "share": 50}, "added_cations_1e14_per_cm2": {"Gd": 3.63, "Ge": 3.63}, "method": "Learned potentials made this structure. NEP89 quenched the two films, and PET-MAD relaxed them, and then, with every mass set to 25 u, melted the middle of the stack at 5000 K, held it at 3200 K for 4.5 ps, cooled it to 1400 K in 9 ps and then to 100 K, and relaxed it. r²SCAN in VASP at 420 eV (PAW, Γ point, dipole correction) then relaxed it for up to 12 steps, towards 0.12 eV/Å. Atoms tagged 0 stayed where the potentials put them, and those tagged 2 moved as one body. A threshold shift is the vacuum step of a blank, which is the same stack with a layer of HfO₂, less this stack's. The learned potential is poor for open 4f shells, so it melted Y in place of Gd, and only the DFT relaxation tells the two apart. There Gd is trivalent, with its 4f electrons held in the core, so their levels are left out of the gap. Our DFT code has no PAW file of Eu, Gd or Yb with 4f in the core, so VASP calculated these cells. The undoped ones are our DFT code's.", "check_against_measurements": "This method missed its check: for six elements, differences between mean shifts were 0.32 V off, where 0.25 was allowed and predicting no change gives 0.44. That supports a large change's direction, and not its size. The other quantities are unchecked. Measured with Gd alone, in other stacks: about −0.35 V from a cap of unknown dose, though +0.11 V without the gate's silicon overlayer (Caraveo-Frescas et al., Applied Physics Letters, 2012). No measured shift was compared for Ge.", "limits": "There is no silicon channel, gate metal or fixed charge, and the layer was put at the interface by hand. The potentials have no explicit long-range electrostatics. PET-MAD's energies favour large dipoles more than r²SCAN's do, so it probably exaggerates differences between layers. The slab's free faces can set its gap. The melt's height is fixed by an assumed volume for each oxide, which the added thickness mostly repeats.", "note": "This is one small glass. Its step scatters from glass to glass by 0.6 to 1.2 V, depending on the layer, so only the mean of many is a prediction. A state's shares are of its weight inside VASP's PAW spheres, and another division would give other shares.", "zero_of_the_shifts": "The blank only adds HfO₂ to HfO₂, which should shift nothing, yet its vacuum step lies 0.26 ± 0.05 V from that of the stack with no layer, for an unknown cause. So the zero of these shifts is unsure by about that much, and those from the blank were mostly more negative than the measured ones.", "threshold_shift_of_all_cells_V": {"mean": -0.28, "standard_error": 0.069, "cells": 125, "mean_from_the_stack_with_no_layer": -0.024}, "r2SCAN": {"vacuum_step_hafnia_less_silica_eV": -2.149, "slab_gap_eV": 4.075, "highest_filled_state_shares": {"O": 0.96, "Si": 0.0, "Hf": 0.0, "Gd": 0.04, "Ge": 0.0}, "lowest_empty_state_shares": {"O": 0.2, "Si": 0.0, "Hf": 0.66, "Gd": 0.04, "Ge": 0.09}, "threshold_shift_V": 0.454, "largest_force_left_eV_per_angstrom": 0.14, "dopants": {"Gd": {"effective_coordination_number": 4.95, "oxygen_bond_angstrom": 2.278, "share_of_its_oxygens_on_Si": 0.32, "share_of_its_oxygens_on_Hf": 0.53}, "Ge": {"effective_coordination_number": 4.19, "oxygen_bond_angstrom": 1.782, "share_of_its_oxygens_on_Si": 0.06, "share_of_its_oxygens_on_Hf": 0.75}}, "Si_O_Si_bridges": 45, "oxygens_on_one_Si": 6, "O_O_bonds": 0}, "structure_from_the_learned_potentials": {"cell_angstrom": [10.5, 10.5, 29.0], "elements": "O O O O O Si Si O O O O O O O Si O O Si O O O Si Si Si Si O O Si O O O Si O Si O O O O O O O Si O O O Si O Si O O Si Si O O Si O Si O O Si Si O O O Si O Si O O Si O Si O O O O Hf Hf O Hf Hf O O O O O O O O Hf O O Hf Hf O Hf O Hf Hf O O O Hf O Hf Hf O Hf O Hf O O O O Hf O Hf Hf O Hf O Hf O Hf O O O O O O O O O O O O O O O Hf Hf Hf O O O O O Gd Gd Ge Ge Ge O Ge O O Gd O O O O O O Gd O O", "tags": "0001000011000001111000010111010011111001001001101011111011010011100111102112122122111112222121222111112112221121221212221112111222121122212121121111111111111111111111", "positions_angstrom": [[8.595, 2.858, 5.129], [7.49, 2.323, 7.439], [4.572, 2.184, 7.723], [4.604, 4.055, 12.196], [8.938, 7.068, 8.38], [7.246, 3.088, 6.03], [4.482, 1.883, 6.134], [7.182, 4.684, 6.312], [7.683, 2.985, 11.346], [4.825, 0.43, 9.465], [0.291, 10.341, 7.793], [3.583, 8.041, 5.677], [9.866, 8.601, 6.087], [5.073, 6.066, 6.241], [10.054, 2.414, 5.731], [9.863, 4.381, 11.486], [1.802, 4.437, 12.114], [4.725, 2.102, 9.323], [3.456, 2.327, 10.331], [5.875, 2.416, 5.45], [7.478, 7.368, 6.279], [3.532, 6.531, 6.281], [8.811, 2.454, 8.361], [4.6, 7.654, 11.546], [6.568, 6.095, 6.816], [8.763, 3.829, 9.16], [2.202, 0.149, 9.846], [2.036, 1.613, 10.501], [2.935, 6.519, 7.802], [3.472, 4.9, 9.761], [10.207, 0.818, 5.393], [3.209, 9.513, 6.264], [0.949, 2.748, 10.11], [10.111, 8.72, 11.663], [9.597, 1.411, 12.228], [1.824, 1.446, 12.122], [8.98, 1.147, 9.284], [2.65, 5.409, 5.467], [6.499, 6.269, 8.437], [5.561, 3.444, 9.809], [4.184, 0.282, 5.889], [2.167, 3.931, 6.008], [1.018, 5.379, 9.654], [8.343, 9.506, 7.906], [10.048, 2.59, 7.341], [7.657, 6.841, 9.431], [3.531, 7.36, 12.713], [9.527, 10.202, 8.803], [7.868, 5.731, 10.598], [0.786, 3.398, 5.305], [4.759, 4.662, 10.719], [0.455, 0.837, 12.898], [9.958, 9.375, 10.141], [3.93, 8.576, 10.328], [0.829, 4.251, 10.834], [2.064, 4.099, 7.643], [3.577, 9.835, 9.371], [0.762, 1.319, 14.36], [1.741, 9.798, 5.669], [8.476, 4.231, 10.688], [8.673, 8.107, 7.111], [3.147, 9.31, 7.867], [0.343, 7.327, 11.828], [7.707, 9.603, 20.013], [7.221, 9.095, 11.509], [3.262, 2.797, 5.604], [2.335, 5.307, 8.713], [7.253, 8.281, 10.077], [7.269, 0.252, 11.505], [7.987, 1.599, 12.142], [8.581, 8.644, 12.265], [0.245, 10.005, 6.203], [3.88, 2.762, 23.804], [5.1, 2.841, 20.07], [10.273, 6.465, 20.246], [1.438, 2.761, 23.865], [9.077, 0.804, 19.74], [2.588, 4.511, 23.439], [9.088, 8.01, 21.85], [3.381, 8.01, 19.82], [10.499, 6.26, 22.341], [9.128, 9.766, 23.801], [3.427, 2.6, 15.579], [4.964, 6.203, 20.136], [2.362, 6.076, 20.035], [5.487, 9.658, 16.593], [4.858, 1.006, 18.264], [9.128, 2.765, 23.803], [6.686, 2.763, 23.858], [2.587, 1.011, 23.438], [6.368, 1.013, 22.04], [7.757, 6.292, 19.547], [7.834, 4.512, 23.432], [6.231, 2.716, 18.162], [1.438, 9.759, 23.864], [0.001, 2.762, 22.335], [9.09, 1.019, 21.847], [1.014, 2.808, 18.564], [3.417, 0.952, 19.733], [4.953, 9.82, 20.237], [10.253, 1.242, 18.216], [2.756, 9.896, 16.038], [2.587, 8.009, 23.441], [7.391, 9.992, 14.811], [8.947, 8.073, 19.631], [5.249, 6.263, 22.331], [6.363, 4.513, 22.041], [7.834, 8.012, 23.433], [7.372, 1.095, 18.678], [4.121, 0.8, 16.3], [3.84, 1.013, 21.853], [4.813, 0.823, 14.351], [6.687, 6.263, 23.856], [3.88, 9.765, 23.81], [6.178, 9.868, 18.644], [3.839, 8.017, 21.854], [3.78, 4.451, 19.671], [7.837, 1.013, 23.43], [1.116, 1.012, 22.049], [0.003, 9.76, 22.334], [2.464, 4.836, 14.751], [9.054, 4.669, 19.756], [2.447, 2.81, 20.039], [5.25, 2.762, 22.332], [6.224, 1.97, 16.254], [0.2, 4.763, 18.533], [10.032, 2.782, 20.198], [1.114, 4.513, 22.053], [1.44, 6.26, 23.871], [3.883, 6.263, 23.807], [10.199, 9.659, 20.165], [6.688, 9.764, 23.858], [4.799, 8.045, 18.4], [2.421, 1.358, 17.894], [9.085, 4.519, 21.848], [3.836, 4.517, 21.851], [9.128, 6.262, 23.812], [7.862, 3.726, 18.57], [1.116, 8.007, 22.052], [7.195, 8.337, 15.885], [5.249, 9.764, 22.335], [6.088, 6.441, 18.341], [5.276, 4.603, 18.109], [6.365, 8.014, 22.042], [0.464, 9.754, 12.61], [5.843, 8.552, 12.179], [7.463, 8.274, 17.908], [0.813, 0.574, 16.346], [3.168, 3.068, 13.306], [6.515, 0.995, 14.738], [2.324, 3.841, 16.166], [10.29, 7.821, 16.171], [8.782, 7.178, 15.528], [1.036, 6.347, 18.815], [10.208, 7.348, 17.97], [9.899, 9.486, 16.364], [3.574, 7.949, 16.33], [7.39, 1.959, 13.605], [2.65, 4.331, 17.855], [0.818, 3.022, 16.513], [1.271, 7.359, 15.362], [5.773, 6.924, 16.279], [2.292, 7.407, 18.027], [1.684, 6.453, 13.237], [5.216, 6.246, 10.937], [2.453, 9.73, 19.78]]}, "structure_after_r2SCAN": {"cell_angstrom": [10.5, 10.5, 29.0], "elements": "O O O O O Si Si O O O O O O O Si O O Si O O O Si Si Si Si O O Si O O O Si O Si O O O O O O O Si O O O Si O Si O O Si Si O O Si O Si O O Si Si O O O Si O Si O O Si O Si O O O O Hf Hf O Hf Hf O O O O O O O O Hf O O Hf Hf O Hf O Hf Hf O O O Hf O Hf Hf O Hf O Hf O O O O Hf O Hf Hf O Hf O Hf O Hf O O O O O O O O O O O O O O O Hf Hf Hf O O O O O Gd Gd Ge Ge Ge O Ge O O Gd O O O O O O Gd O O", "tags": "0001000011000001111000010111010011111001001001101011111011010011100111102112122122111112222121222111112112221121221212221112111222121122212121121111111111111111111111", "positions_angstrom": [[8.595, 2.858, 5.129], [7.49, 2.323, 7.439], [4.572, 2.184, 7.723], [4.605, 4.039, 12.211], [8.938, 7.068, 8.38], [7.246, 3.088, 6.03], [4.482, 1.883, 6.134], [7.182, 4.684, 6.312], [7.655, 2.991, 11.342], [4.802, 0.428, 9.477], [0.291, 10.341, 7.793], [3.583, 8.041, 5.677], [9.866, 8.601, 6.087], [5.073, 6.066, 6.241], [10.054, 2.414, 5.731], [9.852, 4.359, 11.473], [1.792, 4.35, 12.048], [4.701, 2.098, 9.323], [3.418, 2.321, 10.323], [5.875, 2.416, 5.45], [7.478, 7.368, 6.279], [3.532, 6.531, 6.281], [8.811, 2.454, 8.361], [4.546, 7.648, 11.56], [6.568, 6.095, 6.816], [8.752, 3.83, 9.162], [2.181, 0.133, 9.816], [1.995, 1.598, 10.445], [2.935, 6.519, 7.802], [3.458, 4.9, 9.773], [10.207, 0.818, 5.393], [3.209, 9.513, 6.264], [0.904, 2.722, 10.035], [10.045, 8.713, 11.642], [9.529, 1.363, 12.185], [1.746, 1.416, 12.053], [8.98, 1.148, 9.285], [2.65, 5.409, 5.467], [6.499, 6.269, 8.437], [5.533, 3.439, 9.821], [4.184, 0.282, 5.889], [2.167, 3.931, 6.008], [1.004, 5.374, 9.641], [8.343, 9.506, 7.906], [10.048, 2.59, 7.341], [7.654, 6.846, 9.427], [3.461, 7.363, 12.732], [9.527, 10.202, 8.803], [7.859, 5.738, 10.601], [0.786, 3.398, 5.305], [4.739, 4.655, 10.735], [0.398, 0.808, 12.837], [9.932, 9.381, 10.139], [3.892, 8.567, 10.337], [0.799, 4.207, 10.778], [2.064, 4.099, 7.643], [3.56, 9.824, 9.368], [0.717, 1.314, 14.29], [1.741, 9.798, 5.669], [8.452, 4.235, 10.687], [8.673, 8.107, 7.111], [3.147, 9.31, 7.867], [0.225, 7.291, 11.755], [7.382, 9.502, 19.828], [7.161, 9.099, 11.5], [3.262, 2.797, 5.604], [2.335, 5.307, 8.713], [7.219, 8.276, 10.076], [7.185, 0.255, 11.464], [7.926, 1.584, 12.105], [8.525, 8.678, 12.264], [0.245, 10.005, 6.203], [3.516, 2.675, 23.625], [4.753, 2.738, 19.91], [9.932, 6.377, 20.084], [1.074, 2.674, 23.686], [8.736, 0.717, 19.58], [2.224, 4.424, 23.26], [8.724, 7.923, 21.672], [3.083, 7.913, 19.638], [10.135, 6.173, 22.162], [8.765, 9.678, 23.622], [3.236, 2.536, 15.598], [4.63, 6.136, 19.971], [2.034, 5.999, 19.912], [5.253, 9.586, 16.416], [4.534, 0.914, 18.075], [8.764, 2.678, 23.624], [6.323, 2.676, 23.679], [2.223, 0.923, 23.259], [6.004, 0.926, 21.861], [7.443, 6.211, 19.37], [7.47, 4.425, 23.253], [5.909, 2.634, 18.01], [1.074, 9.672, 23.684], [-0.363, 2.675, 22.156], [8.726, 0.932, 21.668], [0.688, 2.705, 18.436], [3.098, 0.861, 19.56], [4.635, 9.742, 20.062], [9.892, 1.169, 18.058], [2.528, 9.789, 15.882], [2.223, 7.922, 23.262], [7.114, 9.884, 14.64], [8.629, 7.984, 19.449], [4.885, 6.176, 22.152], [5.999, 4.426, 21.862], [7.47, 7.924, 23.254], [7.01, 1.034, 18.598], [3.902, 0.669, 16.106], [3.476, 0.926, 21.674], [4.62, 0.878, 14.17], [6.323, 6.176, 23.677], [3.516, 9.678, 23.631], [5.866, 9.781, 18.478], [3.475, 7.93, 21.675], [3.452, 4.363, 19.53], [7.473, 0.926, 23.251], [0.752, 0.924, 21.87], [-0.361, 9.673, 22.155], [2.345, 4.805, 14.729], [8.727, 4.583, 19.584], [2.117, 2.718, 19.904], [4.886, 2.675, 22.153], [6.026, 1.869, 16.133], [-0.124, 4.662, 18.395], [9.686, 2.694, 20.039], [0.75, 4.426, 21.874], [1.076, 6.173, 23.692], [3.519, 6.176, 23.628], [9.857, 9.575, 19.996], [6.324, 9.676, 23.68], [4.511, 7.968, 18.227], [2.064, 1.241, 17.806], [8.721, 4.431, 21.669], [3.472, 4.429, 21.672], [8.765, 6.175, 23.633], [7.525, 3.655, 18.414], [0.752, 7.92, 21.873], [6.926, 8.226, 15.725], [4.885, 9.676, 22.156], [5.778, 6.35, 18.176], [4.958, 4.52, 17.977], [6.001, 7.926, 21.863], [0.424, 9.716, 12.599], [5.791, 8.546, 12.187], [7.178, 8.193, 17.742], [0.533, 0.441, 16.233], [3.171, 2.955, 13.268], [6.344, 0.942, 14.608], [2.064, 3.762, 16.082], [9.977, 7.687, 16.001], [8.475, 7.026, 15.38], [0.726, 6.244, 18.671], [9.919, 7.259, 17.813], [9.572, 9.358, 16.164], [3.258, 7.765, 16.101], [7.326, 1.917, 13.578], [2.333, 4.253, 17.778], [0.546, 2.955, 16.401], [0.992, 7.254, 15.224], [5.51, 6.829, 16.137], [2.014, 7.28, 17.874], [1.576, 6.367, 13.121], [5.174, 6.245, 10.968], [2.154, 9.624, 19.614]]}, "run_times": ["melt and quench of 2 cells with the learned potential PET-MAD, 64 runs (166 atoms): 2,104 to 4,694 s each on 4 vCPUs (AMD EPYC, Intel Xeon).", "r²SCAN relaxation in VASP, 128 runs (166 atoms): 551 to 18,823 s each on 16 vCPUs (AMD EPYC, Intel Xeon).", "HSE06 single point in VASP, 4 runs (166 atoms): 1,430 to 2,333 s each on 16 vCPUs (AMD EPYC, Intel Xeon)."]}